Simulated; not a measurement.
{"material": "amorphous Hf₅₃Al₃₉Ti₈ oxide", "nominal_atomic_percent": {"Al": 13.9, "Hf": 18.89, "O": 64.35, "Ti": 2.85}, "how_its_cells_were_made": "The learned potential PET-MAD-S 1.6 cooled 6 melts of about 100 atoms (starting temperature 4200 to 4500 K) at 92 to 98 K/ps, with its pressure corrected to DFT's, to 45% of their starting temperature, and then to 300 K in a few ps. VASP, in r²SCAN+rVV10 without spin, then relaxed each glass's atoms and volume at 0 K. Springs kept the hot anions from pairing. So fast a quench leaves more disorder than a real glass has, and the composition may really crystallise or unmix.", "cell": "Number 6 of 6. One cell's values scatter about the glass's.", "atoms_in_the_cell": {"Al": 14, "Hf": 19, "O": 63, "Ti": 2}, "structure": {"method": "A learned potential's quench, last relaxed in r²SCAN+rVV10 by our DFT code.", "cubic_cell_side_angstrom": 10.402, "positions_angstrom": {"Al": [[4.5, 4.7, 9.23], [1.22, 0.31, 4.93], [3.16, 3.81, 4.6], [4.11, 0.53, 4.61], [1.81, 7.88, 7.94], [0.03, 5.11, 1.44], [2.22, 2.81, 10.08], [1.54, 7.24, 0.55], [3.8, 8.31, 5.5], [3.06, 6.46, 2.83], [1.1, 0.11, 8.21], [4.06, 3.81, 1.84], [9.86, 9.76, 0.75], [5.88, 7.52, 7.81]], "Hf": [[9.58, 2.27, 6.34], [1.05, 2.32, 2.45], [8.92, 8.28, 4.48], [6.67, 0.31, 6.14], [5.62, 0.73, 1.4], [1.15, 5.8, 5.63], [7.7, 7.77, 1.45], [4.7, 7.72, 0.17], [6.24, 2.5, 8.56], [5.69, 6.19, 4.39], [2.84, 2.61, 7.17], [8.58, 5.91, 7.13], [8.69, 9.09, 8.14], [8.84, 4.81, 3.95], [2.6, 9.95, 1.78], [6.89, 4.47, 1.24], [9.36, 2.14, 10.04], [4.15, 0.03, 8.81], [8.81, 0.75, 3.38]], "O": [[7.38, 0.96, 2.1], [1.66, 0.56, 3.18], [4.47, 3.59, 7.86], [7.25, 7.32, 3.56], [4.27, 0.28, 2.83], [0.66, 3.48, 0.44], [7.34, 5.32, 5.63], [0.31, 8.85, 7.96], [8.44, 3.43, 0.86], [7.72, 1.42, 9.29], [0.1, 1.8, 4.44], [4.87, 4.28, 4.94], [4.48, 5.43, 2.4], [10.16, 2.72, 8.25], [0.98, 8.9, 0.97], [2.72, 9.73, 5.02], [10.3, 0.32, 9.57], [10.26, 9.66, 4.57], [4.1, 7.43, 3.98], [3.19, 7.82, 1.61], [8.25, 2.67, 4.37], [5.53, 2.9, 1.77], [6.83, 9.18, 7.34], [5.22, 7.15, 6.2], [8.74, 0.46, 6.91], [0.23, 6.05, 10.27], [10.02, 6.5, 4.41], [8.87, 4.69, 8.66], [5.12, 8.72, 8.89], [5.04, 9.69, 5.5], [3.26, 2.01, 5.24], [1.97, 3.94, 8.61], [1.03, 1.07, 6.65], [2.01, 3.99, 6.01], [0.4, 6.12, 7.58], [8.78, 5.83, 1.91], [3.51, 3.98, 0.17], [8.9, 7.84, 6.42], [7.22, 2.6, 6.67], [9.92, 1.07, 1.55], [9.01, 9.12, 2.36], [2.82, 3.24, 2.93], [2.26, 1.51, 0.96], [8.67, 8.74, 10.23], [2.38, 7.32, 6.33], [3.93, 9.85, 0.32], [6.12, 8.99, 1.16], [9.77, 4.37, 5.85], [10.37, 4.03, 2.9], [2.46, 1.44, 8.83], [2.47, 5.48, 4.21], [6.32, 6.46, 0.79], [2.61, 9.53, 7.92], [7.67, 9.98, 4.55], [7.5, 7.02, 8.34], [6.12, 4.11, 9.75], [4.85, 6.36, 8.95], [1.51, 6.08, 1.91], [2.49, 7.35, 9.5], [5.09, 1.14, 7.41], [6.88, 4.55, 3.36], [5.18, 1.45, 9.94], [5.73, 1.64, 4.67]], "Ti": [[6.47, 3.22, 4.96], [0.28, 4.78, 8.9]]}}, "density": {"method": "The volume that VASP's r²SCAN+rVV10 gave after the learned potential's quench.", "known_error": "It was 4% from the measured density (root mean square) in 45 oxide glasses and dense films.", "g_per_cm3": 7.19}, "thermal_conductivity": {"method": "Calculated by the harmonic theory of Allen and Feldman, in r²SCAN+rVV10 without spin, by our plane-wave PAW DFT code. That relaxed the cell's atoms again at its volume, to 0.003 eV/Å, and found its force constants by perturbation theory, at 500 eV and Γ. They were interpolated to 4×4×4 wavevectors, with the long-ranged forces of the Born charges. A mode's diffusivity sums its couplings to the others by the heat flux, and we gave that sum's delta function a Gaussian's standard deviation of 1.3 meV, which is four spacings of the lower half of the modes. The modes have Bose–Einstein statistics, and the structure is frozen at every temperature. Anharmonicity, the long free paths of sound waves, any electrons' heat and a film's interfaces are left out.", "known_error": "It usually reads low, and it failed its check on films. For about 55 bulk oxide glasses at room temperature, it gave a median 0.8 of the measured value, and 0.65 to 1.1 for eight in ten. About a quarter of those were measured as diffusivities, which we multiplied by our own heat capacities. For 19 oxide and nitride films the median was 0.8 too, but that range was 0.5 to 1.6, and it predicted the changes between one laboratory's films no better than assuming none. In–Zn and In–Ga–Zn oxides read 0.45 to 0.75, and no oxide of Hf or Zr could be checked. Other temperatures are nearly unchecked, and the cold values can be much lower still, as Si₃N₄'s was at 100 K.", "at_300_k_w_per_m_k": 0.931, "along_x_y_and_z_at_300_k_w_per_m_k": [0.937, 0.931, 0.924], "by_temperature_w_per_m_k": {"100 K": 0.386, "150 K": 0.576, "200 K": 0.729, "250 K": 0.845, "300 K": 0.931, "400 K": 1.04, "500 K": 1.11, "600 K": 1.14}}, "dielectric_response": {"method": "Perturbation theory in r²SCAN+rVV10 by our DFT code, on a shifted 2×2×2 mesh, with the ions' part from the harmonic modes at Γ. One soft mode can dominate that part in a cell.", "known_error": "These weren't themselves checked against measurements. In 356 oxide cells both constants were a median 2% above those of a method in VASP, whose static constant erred by about 25% against measured oxides. That one was 1.6 to 1.8 times too high for five of nine films with much La or Zr, and only 0.4 to 0.6 of the four highest measured constants, those of Nb₂O₅, SrTa₂O₆, LaLuO₃ and a bismuth borate.", "electronic_dielectric_constant": 3.94, "static_dielectric_constant": 17.5, "mean_born_charges_e": {"Al": 3.05, "Hf": 4.88, "O": -2.29, "Ti": 4.33}}, "run_times": ["r²SCAN+rVV10 relaxation, perturbation theory with a field and Allen–Feldman sums in our DFT code (98 atoms): 595 s on 16 vCPUs (AMD EPYC)."]}